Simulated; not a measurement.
{"formula": "SrAg4Sb2", "space_group": "R-3m", "property": "dilute substitutional solute", "of": {"solute": "Mn"}, "method": {"name": "r²SCAN supercell, relaxed in a fixed cell and corrected for its strain", "program": "dft", "known_error": "In pure non-magnetic metals, plain r²SCAN missed 22 measured heats of solution by 0.13 eV on average and up to 0.5, 32 changes of volume by 0.6 Å³ and up to 3.8, with transition metals' the worst, and 18 bindings with a vacancy by 0.07 eV and up to 0.2, and all three heats at saturation were 0.3 to 0.7 eV too high; no compound was checked."}, "notes": ["One atom of Mn took the place of one of Ag or Sr or Sb in a supercell of 56 atoms that repeats every 9.5 Å, and the atoms were relaxed in the fixed cell. Each of four unlike sites was calculated.", "An element's sites are numbered in the order in which the structure lists them.", "The values leave out spin–orbit coupling."], "values": {"replaces": "Ag", "site": ["Ag", "6c", 0, 0, 0.1431], "heat_of_solution_from_its_element_eV": 0.12, "chemical_potential_of_the_replaced_atom_for_that_heat_from_its_element_eV": 0.0, "heat_of_solution_at_saturation_eV": 0.59, "change_of_volume_Å3_per_solute_atom": -1.8, "solute_moment_μB": 4.3}, "structure": {"cell": {"a": 4.747, "c": 25.348}, "sites": [["Sr", "3a", 0, 0, 0], ["Ag", "6c", 0, 0, 0.1431], ["Ag", "6c", 0, 0, 0.4359], ["Sb", "6c", 0, 0, 0.2548]], "relaxed_in": "r²SCAN", "starting_structure": "a measured one from the Crystallography Open Database"}, "ground_state": {"method": "r²SCAN", "program": "dft", "energy_above_hull_meV_per_atom": 14, "magnetic_order": "none"}, "notes_on_the_results": {"notes": ["Its heat of solution on Ag1 is 0.12 eV, counted from antiferromagnetic δ-Mn (space group Im-3m, lower in r²SCAN than its usual form). That is for the growth of the host that favours the solute most, with a chemical potential, counted from the element at 0 K, of 0.00 eV for Ag, in equilibrium with elemental Ag. The heat would be 0.25 eV on Ag2, 0.74 eV on Sr and 2.19 eV on Sb, in the growth that favours each. At saturation the heat on Ag1 is 0.59 eV, with chemical potentials, counted from the elements at 0 K, of −0.47 eV for Mn and 0.00 eV for Ag, in equilibrium with elemental Ag, elemental Sb and solid MnSb from the Materials Project. The higher the heat at saturation, the less dissolves.", "With the Mn on Ag1, relaxing moves the nearest atoms: 4 Sb by 0.06 to 0.17 Å inwards; 6 Ag by 0.02 Å outwards on average. The Mn ends 0.15 Å off the site, and as nearest neighbours has 4 Sb at 2.82 to 3.06 Å and 6 Ag at 2.91 to 3.06 Å. By the cell's stress and the host's bulk modulus, each atom of Mn would shrink the crystal by 1.8 Å³, or 8% of a mean atom's volume. The solute is set against the supercell relaxed without it, which lies 0.04 eV under the undistorted crystal. The Mn has a moment of 4.29 μB. A real solute's may fluctuate or be screened, which this calculation can't show, and its size and heat depend on it. The cell has a net moment of 4.61 μB, along the solute's.", "On Ag2 the Mn would change the volume by −3.4 Å³, has a moment of 4.29 μB, and has 3 Sb at 2.80 to 2.83 Å and 6 Ag at 2.87 to 3.18 Å. On Sr it would change the volume by −11.2 Å³, ends 0.93 Å off the site, has a moment of 4.45 μB, and has 4 Sb at 2.90 to 2.97 Å and 2 Ag at 3.45 Å. On Sb it would change the volume by −3.4 Å³, has a moment of 4.45 μB, and has 7 Ag at 2.70 to 2.91 Å.", "No site between the atoms was calculated. Each cell was relaxed again after the Mn had been pushed 0.3 Å off its place, so that no symmetry could hold it. That lowered the cell's energy by 0.10 eV for the lone Mn on Ag1, 0.06 eV for the lone Mn on Ag2 and 0.28 eV for the lone Mn on Sr, and the results above are for those forms. A lower form may still have been missed. Zero-point motion and the entropy of vibrations are left out."]}, "run_times": {"this_property": ["Choice of a supercell: 3 s on 16 vCPUs (AMD EPYC).", "r²SCAN single point, 3 runs (7 atoms, 864 k-points): 22 to 35 s each on 4 vCPUs, summing to 91 s.", "r²SCAN single point, 17 runs (56 atoms): from 23 s (16 k-points, spin-polarised) to 13 min (108 k-points, spin-polarised) on 16 vCPUs, summing to 63 min.", "r²SCAN relaxation in a fixed cell, 19 runs (56 atoms, 16 k-points): from 22 s (5 steps) to 11 min (spin-polarised, 8 steps) on 16 vCPUs, summing to 43 min.", "Together these used 29 vCPU-hours.", "Its runs, timed or not, include those on the perfect crystal, but not any shared ones behind its elements' energies and its competing phases."]}}